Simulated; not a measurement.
{"formula": "Fe3Pt13", "space_group": "Amm2", "property": "magnetocrystalline anisotropy and orbital moments", "method": {"name": "r²SCAN with spin–orbit coupling, in the projected form, by second variation, summed by tetrahedra, without the spins' canting", "program": "dft", "known_error": "On 20 ferromagnetic metals in our tests, given their measured structures and orders, it had the measured easy direction for 16 and the anisotropy constant within a factor of two for 10, but another order can reverse its sign. r²SCAN has no unique form for spins that can tilt. On 60 random magnets with small cells, in the DFT code but with smearing, older PAW data and coarser k-meshes, the spin–orbit part in its multicollinear form, which we trust less, differed from the projected form's by a median of 21%, and had the other sign for 6."}, "notes": ["The anisotropy field is 2K/M, the magnetic hardness is √(K/μ₀M²), and the bound on the energy product is for a coercivity as large as that field.", "With so heavy an element, second variation can be a third off a self-consistent result.", "The anisotropy is for 0 K, and includes the dipolar energy. We haven't tested the orbital moments against measurements.", "An element's sites are numbered as they come in the structure.", "The remaining notes are on the crystal's structure and ground state.", "r²SCAN puts the magnetic metals Cr, Fe and Co too low in energy beside many of their compounds, so one that has been made can seem unstable, most of all where that element is among its competing phases.", "r²SCAN can give a metal moments that are too large, or that the real one lacks, and can choose the wrong order."], "values": {"anisotropy_constant_MJ_per_m3": 1.28, "anisotropy_energy_meV_per_magnetic_atom": 0.64, "easy_axis": "b", "hard_axis": "c", "direction_is_clear_of_the_k_point_error": true, "anisotropy_field_T": 4.3, "magnetic_hardness_parameter": 1.7, "bound_on_the_energy_product_kJ_per_m3": 111, "spin_magnetisation_T": 0.75, "orbital_moments_μB": {"spins along b": {"Fe1": 0.084, "Fe2": 0.078, "Pt1": 0.098, "Pt2": 0.108, "Pt3": 0.085, "Pt4": 0.091, "Pt5": 0.064, "Pt6": 0.07, "Pt7": 0.076}, "spins along a": {"Fe1": 0.076, "Fe2": 0.069, "Pt1": 0.1, "Pt2": 0.082, "Pt3": 0.076, "Pt4": 0.091, "Pt5": 0.074, "Pt6": 0.082, "Pt7": 0.088}}}, "structure": {"cell": {"a": 5.512, "b": 9.117, "c": 9.503}, "sites": [["Fe", "2a", 0, 0, 0], ["Fe", "4c", 0.2467, 0, 0.2535], ["Pt", "2a", 0, 0, 0.4978], ["Pt", "2b", 0.5, 0, 0.014], ["Pt", "2b", 0.5, 0, 0.4958], ["Pt", "4c", 0.249, 0, 0.757], ["Pt", "4d", 0, 0.2441, 0.3355], ["Pt", "4e", 0.5, 0.2428, 0.3344], ["Pt", "8f", 0.2467, 0.2399, 0.0859]], "relaxed_in": "r²SCAN", "starting_structure": "a calculated one from the Alexandria database"}, "ground_state": {"method": "r²SCAN", "program": "dft", "energy_above_hull_meV_per_atom": 96, "magnetic_order": "ferromagnetic"}, "notes_on_the_results": {"notes": ["Spin–orbit coupling is added to the collinear state by second variation. In r²SCAN the spin moments within atomic spheres are Fe1 3.49, Fe2 3.45, Pt1 0.45, Pt2 0.47, Pt3 0.39, Pt4 0.37, Pt5 0.40, Pt6 0.40, Pt7 0.42 μB. The magnetic atoms are taken to be those of Fe1 and Fe2.", "The easiest direction is b. Spins along a cost 0.64 meV per magnetic atom more, and along c, the hardest, 0.85. The barrier between the first two is K = 1.28 MJ/m³, to within about 0.17 from the k-points and how they are summed.", "In meV per magnetic atom, the energy along a less that along b is made of +0.83 from spin–orbit coupling in second variation with smearing, −0.14 from removing the smearing and −0.06 from the dipolar fields between the atoms (without a sample's shape). Half the change in each element's spin–orbit energy is Fe −0.31, Pt +0.76. That splits what two elements cause together equally between them, and would add up to the first part if second order were exact. Here the shares add up to +0.45, which is far from it, so they are at best a rough guide to which element causes the anisotropy.", "Orbital moments are means over a site's atoms, projected on orthogonalised (Löwdin) atomic orbitals, in second variation, and positive where parallel to the atom's spin.", "The dipolar part is summed over the spin density of the run without spin–orbit coupling. It leaves out each atom's field on itself, taking an atom to be all the points that lie nearest to it.", "In its projected form, r²SCAN sees the spin density only along the direction that is being tested, so a tilt of the spins away from that direction has no exchange field. Symmetry lets the spins cant when they lie along some of these directions. The projected form leaves out the energy of that canting, which can exceed the whole anisotropy, and reverse its sign.", "By the DFT code's own check, second variation's spin–orbit part may be off even in sign, through terms of higher order in the coupling or too coarse a k-mesh.", "The finest k-mesh has 5,184 points. The directions' energies are summed on it by tetrahedra, which have no smearing but converge more slowly with the k-mesh. The density, the spin and orbital moments and the elements' shares have a Gaussian smearing of 0.1 eV. The PAW data and the cutoff, of 627 eV, are the defaults of the DFT code."]}, "run_times": {"this_property": ["r²SCAN single point (16 atoms, 192 k-points, spin-polarised): 74 s on 8 vCPUs (Intel Xeon).", "NumPy and SciPy, dipolar sum over the spin density: 8 s on 8 vCPUs (Intel Xeon).", "r²SCAN single point with force-theorem magnetic anisotropy, continued from the converged state, 2 runs (16 atoms, 192 k-points, spin-polarised): 15 min (1,536-point k-mesh for the non-self-consistent bands) and 40 min (5,184-point k-mesh for the non-self-consistent bands) on 8 vCPUs (Intel Xeon).", "Together these used 7.5 vCPU-hours."]}}